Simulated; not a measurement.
{"material": "Pd(001) on PbWO₄(101) (scheelite structure)", "family": "metal films on oxides and halides", "design": {"metal": "Pd(001)", "substrate": "PbWO4(101)"}, "interface": "Pd(001) on PbWO₄(101) (scheelite structure)", "metal_structure": "fcc", "model": "A clean film on a clean face, at 0 K. It is strained to a common cell with at least six of its atoms to a layer, and never to a smaller one or a multiple of that, even where the two lattices match, so it usually meets the face at many different sites. The work of adhesion is the work to part them, or twice the metal's surface energy if that is less. The contact angle follows from it by the Young–Dupré equation.", "method": "r²SCAN+rVV10 with PAW at 450 eV, in the DFT code. The learned potential PET-MAD searched for the face's reconstruction and the film's placing, and DFT relaxed the lowest that it found, with the ceramic's lower half held and the film's outer layers rigid. There is no dipole correction. Each material's crystal and surface energy, and an insulator's band edges, were calculated once beforehand, and aren't among this design's timed runs.", "check_against_measurements": {"summary": "The work of adhesion was compared with published wetting, mostly read at second hand (Harding 1970, Ogino 1973, Li 1992, Gladkikh 2015, and others). Nearly all is of liquid drops, whose works were divided by 0.78, the median ratio of the liquids' measured tensions to the calculated surface energies. On 46 pairs, changes were 0.73 J/m² off, against 0.84 for predicting none, but changes of substrate alone were no better than predicting none, and Fe, Co and Ni on silica came out about 1 J/m² too low. So the least change is supported only for a change of metal. A single contact angle, fitted to all pairs, does better, at 0.60. Pairs that reacted in the laboratory were left out, though some are allowed here, such as Ti on MgO. The angle was not scored, and the height and the barrier are unchecked. Three pairs that were found later, on Y₂O₃ and BaTiO₃, were missed by 0.4 to 0.6 J/m², and leave those figures nearly as they are. Only 16 of the listed crystals were compared, so the rest are unchecked, as are films of Sb, Bi and compounds.", "properties": {"work of adhesion": {"bar": "missed, with an error in a change of 0.73 J/m² where at most 0.45 was allowed, and 73% of signs right where 80% were needed", "least_change_taken_as_resolved": "0.8 J/m²"}}, "failed": {"a work of adhesion's change between two substrates": "an error in a change of 0.68 J/m², against a bar of 0.45 and 0.60 for predicting no change"}}, "warnings": ["There is no Hubbard U, and no spin unless the metal is a magnet, so electrons that pass to the oxide's cations are poorly described.", "There is no spin–orbit coupling, which weakens the bonds of metallic bismuth, and lowers the conduction edge of a compound of lead or bismuth."], "work_of_adhesion_J_per_m2": 0.94, "work_to_part_J_per_m2": 0.94, "work_to_part_before_sides_relax_J_per_m2": 1.04, "work_to_part_by_PET_MAD_J_per_m2": 0.55, "given_back_as_sides_relax_J_per_m2": {"film": 0.02, "ceramic": 0.08}, "contact_angle_degrees": 124, "metal_surface_energy_J_per_m2": 2.1, "ceramic_surface_energy_mean_of_both_faces_J_per_m2": 0.5, "first_layer_above_highest_ceramic_atom_angstrom": 2.07, "first_layer_to_nearest_ceramic_atom": {"Pd–Pb": {"least_angstrom": 2.72, "mean_angstrom": 3.21, "film_atoms": 14, "film_atoms_near_the_least": 8, "near_means_within_angstrom": 0.35}, "Pd–O": {"least_angstrom": 2.14, "mean_angstrom": 2.92, "film_atoms": 14, "film_atoms_near_the_least": 4, "near_means_within_angstrom": 0.35}, "Pd–W": {"least_angstrom": 3.56, "mean_angstrom": 4.03, "film_atoms": 14, "film_atoms_near_the_least": 8, "near_means_within_angstrom": 0.35}}, "in_the_top_angstrom_of_a_cell_of_the_bare_face": "3 O and 1 Pb", "area_angstrom2": 107.3, "film_principal_strains": [0.0216, -0.0093], "angle_as_laid_between_film_shortest_in_plane_bond_and_face_shortest_repeat_degrees": 0.0, "k_mesh": [5, 2, 1], "electron_barrier_with_HSE06_edges_eV": 2.36, "ceramic_HSE06_gap_on_its_mesh_eV": 4.36, "barrier_range_over_the_middle_atoms_eV": 0.34, "barrier_definition": "The bulk's HSE06 conduction edge, lined up on the electrostatic potential at the slab's middle atoms, less the slab's r²SCAN+rVV10 Fermi level. The range is the span of those atoms' line-ups. That span is between single sites of a thin, relaxed slab, and isn't the mean's error. In 173 test designs the innermost atoms alone moved the mean by at most about 0.25 eV.", "bulk_HSE06_and_r2SCAN_edges_seconds_on_16_CPUs": 376, "crystals": ["PbWO₄ is indexed in I41/a, with a = 5.452 Å, c = 11.933 Å, as DFT relaxed it. It started from the Crystallography Open Database's entry 9009813, which PET-MAD relaxed first."], "structure_relaxed_by_PET_MAD": {"cell_angstrom": [[2.092, 5.035, 0.0], [-19.218, 5.035, 0.0], [0.0, 0.0, 27.609]], "elements": ["Pb", "Pb", "Pb", "O", "O", "O", "O", "O", "O", "O", "O", "O", "W", "W", "W", "O", "O", "O", "O", "O", "O", "W", "W", "W", "O", "O", "O", "O", "O", "O", "O", "O", "O", "Pb", "Pb", "Pb", "Pb", "Pb", "Pb", "O", "O", "O", "O", "O", "O", "O", "O", "O", "W", "W", "W", "O", "O", "O", "O", "O", "O", "W", "W", "W", "O", "O", "O", "O", "O", "O", "O", "O", "O", "Pb", "Pb", "Pb", "Pd", "Pd", "Pd", "Pd", "Pd", "Pd", "Pd", "Pd", "Pd", "Pd", "Pd", "Pd", "Pd", "Pd", "Pd", "Pd", "Pd", "Pd", "Pd", "Pd", "Pd", "Pd", "Pd", "Pd", "Pd", "Pd", "Pd", "Pd", "Pd", "Pd", "Pd", "Pd", "Pd", "Pd", "Pd", "Pd", "Pd", "Pd", "Pd", "Pd", "Pd", "Pd", "Pd", "Pd", "Pd", "Pd", "Pd", "Pd", "Pd", "Pd", "Pd", "Pd", "Pd", "Pd", "Pd", "Pd"], "positions_angstrom": [[-4.394, 4.64, 5.634], [-11.497, 4.64, 5.634], [-16.508, 9.675, 5.634], [0.214, 3.898, 5.5], [-6.89, 3.898, 5.5], [-13.993, 3.898, 5.5], [-2.516, 3.131, 6.036], [-9.619, 3.131, 6.036], [-14.631, 8.166, 6.036], [-2.346, 5.927, 6.412], [-9.449, 5.927, 6.412], [-16.553, 5.927, 6.412], [-0.858, 3.158, 6.676], [-7.962, 3.158, 6.676], [-12.973, 8.193, 6.676], [-0.282, 1.444, 6.914], [-5.293, 6.478, 6.914], [-12.396, 6.478, 6.914], [-4.953, 3.486, 7.589], [-12.057, 3.486, 7.589], [-17.068, 8.52, 7.589], [-4.372, 1.792, 7.921], [-9.384, 6.827, 7.921], [-16.487, 6.827, 7.921], [-0.746, 4.036, 8.24], [-7.85, 4.036, 8.24], [-14.953, 4.036, 8.24], [-2.745, 1.899, 8.644], [-7.756, 6.934, 8.644], [-14.86, 6.934, 8.644], [-3.301, 5.908, 9.067], [-10.404, 5.908, 9.067], [-17.508, 5.908, 9.067], [-0.826, 0.343, 9.182], [-5.837, 5.378, 9.182], [-12.941, 5.378, 9.182], [-2.199, 3.903, 10.394], [-9.333, 3.91, 10.472], [-14.328, 8.943, 10.39], [-4.811, 3.312, 10.544], [-11.854, 3.278, 10.548], [-16.888, 8.322, 10.507], [-0.337, 2.287, 10.869], [-7.455, 2.228, 11.084], [-12.449, 7.292, 10.921], [-0.216, 5.154, 11.373], [-7.23, 5.125, 11.524], [-14.396, 5.153, 11.387], [-5.8, 2.426, 11.731], [-10.824, 7.41, 11.664], [-17.937, 7.442, 11.644], [-3.055, 5.807, 12.062], [-10.208, 5.749, 12.008], [-17.271, 5.794, 11.99], [-2.81, 2.653, 12.689], [-9.906, 2.671, 12.71], [-14.919, 7.732, 12.656], [-2.159, 0.993, 12.93], [-7.198, 6.056, 13.048], [-14.336, 6.053, 12.931], [1.324, 3.372, 13.131], [-5.751, 3.348, 13.253], [-10.822, 8.322, 13.187], [-0.474, 1.172, 13.456], [-5.596, 6.194, 13.874], [-12.699, 6.164, 13.61], [-0.959, 5.195, 14.242], [-8.276, 5.288, 14.233], [-15.368, 5.252, 14.152], [-3.764, 4.501, 13.992], [-10.993, 4.47, 14.062], [-15.895, 9.565, 13.959], [-2.889, 5.653, 16.357], [-5.478, 6.709, 16.137], [-8.072, 7.786, 16.281], [-10.674, 8.86, 16.297], [-13.264, 9.907, 16.234], [-15.881, 11.063, 16.347], [-18.49, 12.082, 16.27], [-1.841, 8.119, 16.361], [-4.414, 9.2, 16.281], [-7.053, 10.332, 16.234], [-11.764, 6.383, 16.249], [-14.352, 7.424, 16.301], [-16.915, 8.5, 16.336], [-19.51, 9.532, 16.187], [-2.111, 3.826, 18.239], [-4.736, 4.924, 18.234], [-7.302, 5.989, 18.207], [-9.907, 7.077, 18.22], [-12.514, 8.164, 18.217], [-15.084, 9.236, 18.237], [-17.708, 10.32, 18.234], [-1.061, 6.338, 18.239], [-3.705, 7.432, 18.23], [-6.256, 8.496, 18.201], [-8.83, 9.606, 18.199], [-11.447, 10.668, 18.229], [-14.046, 11.746, 18.246], [-16.678, 12.864, 18.204], [-2.896, 5.637, 20.163], [-5.492, 6.716, 20.163], [-8.088, 7.795, 20.163], [-10.684, 8.874, 20.163], [-13.28, 9.953, 20.163], [-15.876, 11.032, 20.163], [-18.472, 12.111, 20.163], [-1.85, 8.155, 20.163], [-4.446, 9.234, 20.163], [-7.042, 10.312, 20.163], [-11.73, 6.357, 20.163], [-14.326, 7.436, 20.163], [-16.922, 8.514, 20.163], [-19.518, 9.593, 20.163], [-2.121, 3.839, 22.109], [-4.717, 4.918, 22.109], [-7.313, 5.997, 22.109], [-9.909, 7.076, 22.109], [-12.505, 8.155, 22.109], [-15.101, 9.234, 22.109], [-17.697, 10.312, 22.109], [-1.075, 6.357, 22.109], [-3.671, 7.436, 22.109], [-6.267, 8.514, 22.109], [-8.863, 9.593, 22.109], [-11.459, 10.672, 22.109], [-14.055, 11.751, 22.109], [-16.651, 12.83, 22.109]]}, "structure_relaxed_by_DFT": {"cell_angstrom": [[2.092, 5.035, 0.0], [-19.218, 5.035, 0.0], [0.0, 0.0, 27.609]], "elements": ["Pb", "Pb", "Pb", "O", "O", "O", "O", "O", "O", "O", "O", "O", "W", "W", "W", "O", "O", "O", "O", "O", "O", "W", "W", "W", "O", "O", "O", "O", "O", "O", "O", "O", "O", "Pb", "Pb", "Pb", "Pb", "Pb", "Pb", "O", "O", "O", "O", "O", "O", "O", "O", "O", "W", "W", "W", "O", "O", "O", "O", "O", "O", "W", "W", "W", "O", "O", "O", "O", "O", "O", "O", "O", "O", "Pb", "Pb", "Pb", "Pd", "Pd", "Pd", "Pd", "Pd", "Pd", "Pd", "Pd", "Pd", "Pd", "Pd", "Pd", "Pd", "Pd", "Pd", "Pd", "Pd", "Pd", "Pd", "Pd", "Pd", "Pd", "Pd", "Pd", "Pd", "Pd", "Pd", "Pd", "Pd", "Pd", "Pd", "Pd", "Pd", "Pd", "Pd", "Pd", "Pd", "Pd", "Pd", "Pd", "Pd", "Pd", "Pd", "Pd", "Pd", "Pd", "Pd", "Pd", "Pd", "Pd", "Pd", "Pd", "Pd", "Pd", "Pd", "Pd"], "positions_angstrom": [[-4.394, 4.64, 5.634], [-11.497, 4.64, 5.634], [-16.508, 9.675, 5.634], [0.214, 3.898, 5.5], [-6.89, 3.898, 5.5], [-13.993, 3.898, 5.5], [-2.516, 3.131, 6.036], [-9.619, 3.131, 6.036], [-14.631, 8.166, 6.036], [-2.346, 5.927, 6.412], [-9.449, 5.927, 6.412], [-16.553, 5.927, 6.412], [-0.858, 3.158, 6.676], [-7.962, 3.158, 6.676], [-12.973, 8.193, 6.676], [-0.282, 1.444, 6.914], [-5.293, 6.478, 6.914], [-12.396, 6.478, 6.914], [-4.953, 3.486, 7.589], [-12.057, 3.486, 7.589], [-17.068, 8.52, 7.589], [-4.372, 1.792, 7.921], [-9.384, 6.827, 7.921], [-16.487, 6.827, 7.921], [-0.746, 4.036, 8.24], [-7.85, 4.036, 8.24], [-14.953, 4.036, 8.24], [-2.745, 1.899, 8.644], [-7.756, 6.934, 8.644], [-14.86, 6.934, 8.644], [-3.301, 5.908, 9.067], [-10.404, 5.908, 9.067], [-17.508, 5.908, 9.067], [-0.826, 0.343, 9.182], [-5.837, 5.378, 9.182], [-12.941, 5.378, 9.182], [-2.21, 3.893, 10.373], [-9.339, 3.908, 10.455], [-14.336, 8.931, 10.373], [-4.806, 3.296, 10.503], [-11.86, 3.266, 10.515], [-16.889, 8.312, 10.469], [-0.338, 2.286, 10.848], [-7.454, 2.244, 11.035], [-12.449, 7.294, 10.897], [-0.217, 5.154, 11.314], [-7.24, 5.14, 11.435], [-14.409, 5.163, 11.321], [-5.8, 2.419, 11.692], [-10.823, 7.406, 11.643], [-17.936, 7.435, 11.612], [-3.067, 5.796, 12.027], [-10.202, 5.751, 12.005], [-17.285, 5.784, 11.966], [-2.836, 2.62, 12.663], [-9.923, 2.649, 12.692], [-14.95, 7.7, 12.643], [-2.174, 0.963, 12.891], [-7.179, 6.035, 12.983], [-14.338, 6.025, 12.887], [1.307, 3.381, 13.084], [-5.755, 3.37, 13.192], [-10.836, 8.354, 13.14], [-0.489, 1.152, 13.42], [-5.549, 6.181, 13.752], [-12.688, 6.149, 13.532], [-1.019, 5.121, 14.134], [-8.223, 5.201, 14.147], [-15.383, 5.166, 14.052], [-3.751, 4.497, 13.965], [-10.989, 4.462, 14.072], [-15.894, 9.558, 13.949], [-2.907, 5.676, 16.305], [-5.515, 6.734, 16.082], [-8.081, 7.808, 16.242], [-10.667, 8.869, 16.248], [-13.236, 9.95, 16.181], [-15.877, 11.066, 16.284], [-18.465, 12.122, 16.208], [-1.831, 8.139, 16.297], [-4.407, 9.206, 16.222], [-7.052, 10.357, 16.171], [-11.76, 6.395, 16.188], [-14.331, 7.456, 16.243], [-16.912, 8.505, 16.278], [-19.486, 9.585, 16.135], [-2.093, 3.841, 18.162], [-4.738, 4.944, 18.158], [-7.301, 6.002, 18.139], [-9.907, 7.08, 18.158], [-12.502, 8.175, 18.161], [-15.076, 9.246, 18.163], [-17.713, 10.326, 18.157], [-1.052, 6.353, 18.165], [-3.699, 7.449, 18.167], [-6.249, 8.511, 18.128], [-8.838, 9.622, 18.138], [-11.451, 10.682, 18.156], [-14.037, 11.751, 18.171], [-16.663, 12.864, 18.157], [-2.89, 5.648, 20.066], [-5.486, 6.727, 20.066], [-8.082, 7.806, 20.066], [-10.678, 8.885, 20.066], [-13.274, 9.964, 20.066], [-15.87, 11.043, 20.066], [-18.466, 12.122, 20.066], [-1.844, 8.166, 20.066], [-4.44, 9.244, 20.066], [-7.036, 10.323, 20.066], [-11.724, 6.368, 20.066], [-14.32, 7.446, 20.066], [-16.916, 8.525, 20.066], [-19.512, 9.604, 20.066], [-2.115, 3.85, 22.012], [-4.711, 4.929, 22.012], [-7.307, 6.008, 22.012], [-9.903, 7.087, 22.012], [-12.499, 8.166, 22.012], [-15.095, 9.244, 22.012], [-17.691, 10.323, 22.012], [-1.069, 6.368, 22.012], [-3.665, 7.446, 22.012], [-6.261, 8.525, 22.012], [-8.857, 9.604, 22.012], [-11.453, 10.683, 22.012], [-14.049, 11.762, 22.012], [-16.645, 12.841, 22.012]]}, "run_times": ["search of a film's placings with PET-MAD (128 atoms): 175 s on 16 vCPUs (AMD EPYC).", "r²SCAN+rVV10 relaxation of a slab, 5 runs (56 to 128 atoms): 84 to 642 s each on 16 vCPUs (AMD EPYC, Intel Xeon).", "r²SCAN+rVV10 levels of a slab (128 atoms): 164 s on 16 vCPUs (Intel Xeon)."]}